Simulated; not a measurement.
{"formula": "Na3MnRh3O8", "space_group": "R-3m", "property": "magnetic ground state among collinear orders", "method": {"name": "r²SCAN+U (U = 1.7 eV on Mn)", "program": "dft", "known_error": "On oxides and halides with a U in our tests, it told rightly whether a magnet has a net moment or is an antiferromagnet in 158 of 184, missed measured ordered moments by 0.3 μB on average, and gave an order to 10 of 11 that really have none. Its competing phases and elements may have used any of our builds. Put on one zero, their energies agreed within 0.13 meV per atom in nine of ten, but about one magnetic run in fifty ended in another state."}, "notes": ["The moments are spins alone, and a site's is that within a sphere whose radius is about 0.4 of its atom's shortest bond.", "In our tests on oxides, the gap in r²SCAN with a U missed measured ones by 0.5 eV on average, and was about as often too wide as too narrow."], "caution": "Some of these results are doubtful; see the notes after them.", "values": {"magnetic_order": "antiferromagnetic", "kind_of_order_is_decided_in_this_method": true, "net_moment_μB_per_formula_unit": 0.0, "site_moments_μB": {"Mn": [2.76, -2.76]}, "list_of_orders": [{"order": "the ground state's order (spins opposed in 2/3 of the Mn–Mn pairs at 6.05 Å and 2/3 at 6.36 Å)", "energy_meV_per_magnetic_atom": -3.6}, {"order": "spins opposed in 2/3 of the Mn–Mn pairs at 6.05 Å and 1/3 at 6.36 Å", "energy_meV_per_magnetic_atom": -3.6}, {"order": "spins opposed in none of the Mn–Mn pairs at 6.05 Å and all at 6.36 Å", "energy_meV_per_magnetic_atom": -0.1}, {"order": "parallel spins", "energy_meV_per_magnetic_atom": 0}]}, "structure": {"cell": {"a": 6.054, "c": 15.956}, "sites": [["Na", "9d", 0.5, 0, 0.5], ["Mn", "3a", 0, 0, 0], ["Rh", "9e", 0.5, 0, 0], ["O", "6c", 0, 0, 0.2664], ["O", "18h", 0.1567, 0.8433, 0.0636]], "relaxed_in": "r²SCAN+U (U = 1.7 eV on Mn)", "starting_structure": "a calculated one from the Alexandria database"}, "ground_state": {"method": "r²SCAN+U", "program": "dft", "energy_above_hull_meV_per_atom": 5}, "notes_on_the_results": {"notes": ["By their coarse meshes of k-points, the list's energies can be several meV off.", "Spins are opposed in 2/3 of the Mn–Mn pairs at 6.05 Å and in 2/3 at 6.36 Å. The spins form alternating (012) layers, 4.4 Å apart. With its spins parallel, the net moment is 3.00 μB per formula unit, which counts the spin outside the spheres too.", "This is the lowest state found from five collinear starts. The list's distances and energies, per Mn, are from rougher runs with fewer k-points, on the structure relaxed from parallel spins. With the full k-points, and relaxed only where that promised a gain, this state lies 3.6 meV per Mn below parallel spins. Relaxing this order promised next to no gain, so its structure is the one to which the parallel start relaxed. The list leaves out the state without moments, which lies at +3042."]}}